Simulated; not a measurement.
{"formula": "PtOF2", "space_group": "Pca2_1", "property": "point defect", "of": {"defect": "O vacancy"}, "method": {"name": "r²SCAN+rVV10 supercell at one k-point, searched from several starting structures in PBEsol, corrected for its size, and set against HSE06's band edges", "program": "VASP 6.6.1, with our DFT code for the band edges and the permittivity, and pydefect 0.10.1 for the correction", "known_error": "Seven anion vacancies' levels were 0.6 eV from measured ones on average; formation energies were 0.5 eV off for Schottky and Frenkel pairs, nearly all in halides, and a like calculation of neutral oxygen vacancies was 0.8 eV off."}, "notes": ["Charges from +2 to −2 were calculated, in a supercell of 64 atoms whose images lie 9.8 Å apart. There, at one mean-value k-point, away from Γ, VASP relaxed 14 defect structures with PBEsol, and then, with r²SCAN+rVV10, the best at each charge that the defect held. A relaxation stops, often at its first step in the second functional, once it is predicted to gain under 4 meV more in the first or 8 meV in the second, and that gain is counted. One that runs out of steps may have up to 50 meV left. The size correction (after Kumagai and Oba) uses a static permittivity of 4.4 to 8.6 by axis.", "In such a compound of Pt, HSE06's gap may be too wide as well as too narrow, and the levels' depths err with it. The edges' error also passes into the formation energies of charged states, and of those with a shallow or localised carrier.", "The remaining notes are on the crystal's structure and ground state.", "With spin–orbit coupling a gap in r²SCAN+rVV10 is usually too narrow, so it needn't be nearer the real one than the gap without."], "caution": "Some of these results are doubtful; see the notes after them.", "values": {"host_band_gap_eV": 2.42, "stable_charges": null, "transition_levels": [{"charges": "0/-1", "above_valence_band_eV": null, "below_conduction_band_eV": null}], "formation_energy_with_fermi_level_at_valence_band_top_eV": {"0": null, "-1": 3.96, "-2": 6.59}, "formation_energy_with_fermi_level_in_mid_gap_eV": null, "growth_for_these_energies": {"chemical_potentials_from_elements_at_0_K_eV": {"O": -0.94}, "in_equilibrium_with": ["the phases into which the crystal would decompose, in its place", "solid PtO₂ from the Materials Project", "solid Pt₃O₄ from the Materials Project"]}, "unpaired_electrons": {"0": null, "-1": 1}}, "structure": {"cell": {"a": 4.895, "b": 7.478, "c": 4.938}, "sites": [["Pt", "4a", 0.007, 0.1625, 0], ["O", "4a", 0.1461, 0.0721, 0.3508], ["F", "4a", 0.1541, 0.3816, 0.1218], ["F", "4a", 0.1644, 0.7339, 0.1675]], "relaxed_in": "r²SCAN+rVV10", "starting_structure": "a calculated one from the Open Quantum Materials Database"}, "ground_state": {"method": "r²SCAN+rVV10", "program": "our DFT code", "energy_above_hull_meV_per_atom": 40, "magnetic_order": "none"}, "notes_on_the_results": {"notes": ["Aligned by the mean electrostatic potential, HSE06's valence-band top lies 1.04 eV below r²SCAN+rVV10's, and its conduction-band bottom 0.42 eV above r²SCAN+rVV10's, whose gap is 0.95 eV with the supercell's settings. These values leave out spin–orbit coupling, which narrows the ground state's gap by 0.18 eV. Unless it is said below, a deep level stays put while those edges move, so its depth changes by that edge's shift.", "At a charge of 0, its 3 nearest Pt (at first 1.97 to 2.04 Å away) move about 0.15 Å inwards. At a charge of −1, with one unpaired electron and 69% of the atoms' spin on two Pt, its 3 nearest Pt (at first 1.97 to 2.04 Å away) move about 0.15 Å inwards.", "By these energies the crystal can't form from F₂ and O₂ at 1000 K and 1 bar (−1.09 eV for F and −1.10 eV for O), so, of the growths that its competing phases allow, the one that needs the least of those gases is taken, whether or not it is the best. These energies put the crystal 40 meV per atom above its competing phases of other formulas, so it is taken as level with them, which narrows the chemical potentials' range or fixes them.", "This method gives each carrier all of its band edge's move from r²SCAN to HSE06, or none of it, though a carrier may really take a part. Carriers that several atoms near the defect share are given none, which may leave the calculated state too low at a charge of 0. Carriers in a wide orbital are given all of it, which raises the calculated state by 2.1 eV at a charge of +1, and may be too much. So the energy at a charge of +1 or 0 turns on that, and isn't settled. That leaves the list of stable charges, the formation energy in mid-gap and the level (0/−1) unsettled.", "With the Fermi level at the valence-band top, F on O's site and a distant vacancy of F together seem to cost less, so there this vacancy may turn into such a pair. The charge +1 would be stable if its energy weren't taken to move with the valence-band top from r²SCAN to HSE06. In our runs HSE06 gave about two thirds of such defects a positive charge, so any level near that band may be wrong, and +1 may be stable.", "Separate calculations, on this crystal or similar ones, suggest that, at a charge of +1 or 0, the vacancy may have a lower structure than this search found, in which an atom of another element has left its own site for the empty one. So the values that this is estimated to change most aren't given, and others may be off by some tenths of an eV. The other values and notes are for the structures that were found, which may persist behind a barrier that wasn't calculated.", "The remaining notes are on the crystal's structure and ground state.", "In our tests on compounds of Rh, Ir, Pd, Pt or Au with oxygen or a halogen, so narrow a gap in r²SCAN+rVV10 was typically 45 to 65% narrower than HSE06's, which may itself be too wide."]}, "run_times": {"this_property": ["Our DFT code, r²SCAN single point, 2 runs (16 atoms): 10 s (75 k-points) and 19 s (216 k-points) on 4 vCPUs (AMD EPYC).", "Our DFT code, r²SCAN single point with band energies (16 atoms, 75 k-points, bands at 95 k-points): 14 s on 16 vCPUs (AMD EPYC).", "Our DFT code, r²SCAN single point with band energies (16 atoms, 75 k-points, bands at 28 k-points): 15 s on 4 vCPUs (AMD EPYC).", "Our DFT code, HSE06 single point with band energies (16 atoms, 96 k-points, bands at 1 k-point): 93 s on 16 vCPUs (AMD EPYC).", "Our DFT code, r²SCAN single point with band energies (16 atoms, 96 k-points, bands at 4 k-points): 16 s on 4 vCPUs (AMD EPYC).", "Our DFT code, r²SCAN DFPT Γ-point phonons, permittivity and Born charges with their ground state (16 atoms, 150 k-points, further k-points of its own for the field's response): 90 s on 16 vCPUs (AMD EPYC).", "pydefect, finite-size charge corrections, 16 runs: 1 to 3 s each on 4 vCPUs, summing to 37 s.", "Its runs, timed or not, include those on the perfect crystal, and any on an element, but not those behind its hull of competing phases."]}}